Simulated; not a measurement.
{"formula": "CsAlPo2", "space_group": "C2/c", "property": "spin–orbit splittings at the band edges", "method": {"name": "r²SCAN with spin–orbit coupling", "program": "dft", "known_error": "In our tests on 11 semiconductors with no atom heavier than tellurium, r²SCAN's split-off energies were typically 5% under the measured ones (in Carrier and Wei, arXiv:cond-mat/0403409), while its gaps are usually too narrow, and its spin splittings have had only one test against measurement (Sakano et al., arXiv:1205.3005)."}, "notes": ["The bands, and so the gap, were made self-consistent with spin–orbit coupling, with no atom moved.", "The crystal has an inversion, which with time reversal keeps every level twofold, so no band's spins are split.", "Coordinates of k are in the reciprocal axes of the conventional cell.", "The remaining notes are on the crystal's structure and ground state.", "Nearly all the compounds of Po from which the hull is built are copies of like elements' compounds, so a missing competing phase is likelier than usual.", "Without spin–orbit coupling, the gap in r²SCAN+rVV10 of a compound of Pb, Bi or Po can be far wider than the real one, as it is in PbTe and Bi₂Te₃.", "With spin–orbit coupling a gap in r²SCAN+rVV10 is usually too narrow, so it needn't be nearer the real one than the gap without."], "structure": {"cell": {"a": 8.193, "b": 13.46, "c": 6.733, "beta": 115}, "sites": [["Cs", "4e", 0, 0.1308, 0.25], ["Al", "4e", 0, 0.5021, 0.25], ["Po", "8f", 0.1944, 0.3823, 0.1042]], "relaxed_in": "r²SCAN+rVV10", "starting_structure": "a guess, made by putting other elements into another crystal's structure, with its cell estimated from like compounds, by learned potentials and a fit to DFT's volumes"}, "values": {"r²SCAN_gap_without_the_coupling_eV": 1.98, "r²SCAN_gap_with_the_coupling_eV": 1.65, "valence_top_at": "Γ", "conduction_bottom_at": "near k = (0.65, 0, −0.38)", "valence_spin_splitting_meV": 0, "valence_spin_splitting_coefficient_α_eV_Å": 0, "conduction_spin_splitting_meV": 0, "conduction_spin_splitting_coefficient_α_eV_Å": 0}, "ground_state": {"method": "r²SCAN+rVV10", "program": "dft", "energy_above_hull_meV_per_atom": 0, "magnetic_order": "none"}, "notes_on_the_results": {"notes": ["Without the coupling, neither edge is a threefold level that lies clear of the other bands, so no split-off energy is given."]}, "run_times": {"this_property": ["r²SCAN single point, 2 runs (8 atoms): 24 s (36 k-points) and 36 s (120 k-points) on 4 vCPUs (Intel Xeon).", "r²SCAN single point with band energies (8 atoms, 36 k-points, bands at 80 k-points): 19 s on 16 vCPUs (Intel Xeon).", "r²SCAN single point with band energies, 3 runs (8 atoms, 36 k-points): from 24 s (bands at 10 k-points) to 41 s (bands at 69 k-points) on 4 vCPUs (Intel Xeon), summing to 1.7 min.", "r²SCAN+SOC single point with band energies (8 atoms, 36 k-points, with a search for the band edges over many further k-points): 4.0 min on 16 vCPUs (AMD EPYC).", "Together these used 79 vCPU-minutes."]}}